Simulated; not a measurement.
{"formula": "YWN3", "space_group": "P2_1/m", "property": "point defect", "of": {"defect": "interstitial H"}, "method": {"name": "HSE06 supercell at one k-point, with the atoms held where r²SCAN left them after a search in PBEsol, and corrected for its size", "program": "VASP 6.6.1, with our DFT code for the band gap and the permittivities, and pydefect 0.10.1 for the correction", "known_error": "Hydrogen's levels were 0.09 eV from measured ones on average in eight semiconductors."}, "notes": ["Charges from +1 to −1 were calculated, in a supercell of 80 atoms whose images lie 10.9 Å apart. There, at one mean-value k-point, away from Γ, VASP relaxed eleven defect structures with PBEsol, and then, with r²SCAN, the best at each charge that the defect held. A relaxation stops, often at its first step in the second functional, once it is predicted to gain under 4 meV more in the first or 8 meV in the second, and that gain is counted. One that runs out of steps may have up to 50 meV left. The size correction (after Kumagai and Oba) uses a static permittivity of 13 to 24 by axis.", "VASP then ran HSE06 on three of the defect's structures and on the perfect cell, with the atoms held. Those are the states that were stable in r²SCAN or might become so, and the hybrid hasn't tested any other charge. The valence-band top is the perfect cell's highest level, moved by r²SCAN's step from its k-point to the true top, and the gap of 2.4 eV is HSE06's by our DFT code. These values leave out spin–orbit coupling, which hardly changes the ground state's gap.", "Only its likeliest places were calculated, so a lower one may have been missed. Only the nearest neighbours are listed, so longer bonds may be left out.", "A shallow level's depth isn't the hybrid's own, since the model takes its mass and permittivity from the study in r²SCAN.", "The remaining notes are on the crystal's structure and ground state.", "The gap in r²SCAN is typically 20 to 30% too narrow, by our tests."], "caution": "Some of these results are doubtful; see the notes after them.", "structure": {"cell": {"a": 5.714, "b": 3.633, "c": 7.924, "beta": 108.28}, "sites": [["Y", "2e", 0.2015, 0.25, 0.3998], ["W", "2e", 0.3847, 0.25, 0.8197], ["N", "2e", 0.0728, 0.25, 0.6539], ["N", "2e", 0.5612, 0.25, 0.6637], ["N", "2e", 0.6324, 0.25, 0.0904]], "relaxed_in": "r²SCAN", "starting_structure": "a calculated one from the Materials Project"}, "values": {"host_band_gap_eV": 2.39, "stable_charges": [1, 0], "transition_levels": [{"charges": "+1/0", "above_valence_band_eV": 2.36, "below_conduction_band_eV": 0.03, "kind": "shallow donor"}]}, "ground_state": {"method": "r²SCAN", "program": "our DFT code", "energy_above_hull_meV_per_atom": 36, "magnetic_order": "none"}, "notes_on_the_results": {"notes": ["As the Fermi level rises through the gap, the defect's charge goes from +1 to 0. (+1/0) is shallow: no deeper state of its electron was found, and a hydrogen-like model with a calculated band mass of 0.62 free-electron masses binds it by roughly 0.025 eV. No negative state was found to be stable in the gap (though the crossing (+1/−1) lies only 0.14 eV inside the conduction band).", "Counting from the valence-band top, the study from r²SCAN's energies, in the same gap, has (+1/0) shallow, about 0.025 eV from the conduction-band bottom by a hydrogen-like model; (0/−1) at 2.37 eV.", "At a charge of +1, it has 1 N at 1.01 Å.", "In HSE06 some of the charge is in a band at a charge of 0, so that state is left out.", "These further numbers aren't settled. A state at a charge of 0 isn't counted, since some of the charge is in a band. If it is counted, then by HSE06's own states, at +1, 0 and −1, (+1/0) lies 0.14 eV inside the conduction band. The energy of so spread an electron depends on the cell. At its one k-point, the perfect crystal's lowest empty level lies 0.36 eV above the conduction-band bottom, and the electron gains up to 0.10 eV by exchange with itself.", "The remaining notes are on the crystal's structure and ground state.", "The crystal lies 36 meV per atom above another structure of this formula, one from our own calculations in space group Pnma."]}, "run_times": {"this_property": ["Our DFT code, r²SCAN single point (10 atoms, 60 k-points): 7 s on 4 vCPUs (AMD EPYC).", "Our DFT code, HSE06 single point with band energies (10 atoms, 60 k-points, bands at 1 k-point): 62 s on 16 vCPUs (AMD EPYC).", "Our DFT code, r²SCAN single point with band energies (10 atoms, 120 k-points, bands at 4 k-points): 9 s on 4 vCPUs (AMD EPYC).", "Our DFT code, r²SCAN DFPT Γ-point phonons, permittivity and Born charges with their ground state (10 atoms, 96 k-points, further k-points of its own for the field's response): 36 s on 16 vCPUs (AMD EPYC).", "pydefect, finite-size charge corrections, 15 runs: 2 to 5 s each on 4 vCPUs, summing to 46 s.", "Its runs, timed or not, include those on the perfect crystal, and the semilocal search for the defect's structures."]}}